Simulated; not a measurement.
{"formula": "Y2PdGa", "space_group": "P2_1/m", "property": "surface energy and work function", "of": {"face": "(0 0 1)", "termination": "Y, with Ga at 0.81 Å beneath it as cut"}, "method": {"name": "r²SCAN on a slab", "program": "dft", "known_error": "In our r²SCAN tests, work functions were 0.2 eV too low on average and up to 0.7 (37 faces of 16 crystals), and five elements' mean surface energies within 21% of measurement; compounds' are untested."}, "notes": ["The surface stress is rough: in our test on one face of a metal, it went from 0.8 to 1.9 N/m with the mesh and the thickness.", "The cut breaks 15.1 Y–Ga (3.03 Å), 7.5 Y–Pd (2.89 Å) and 7.5 Y–Y (3.64 Å) bonds per nm², for the two new faces together.", "The slab is bare and stoichiometric. A learned potential (PET-OMat) chose its cut and starting positions, from which r²SCAN relaxed it. A reconstruction may have been missed, and no other thickness was tried."], "values": {"surface_energy_J_per_m2": 1.26, "work_function_eV": 2.65, "tensile_surface_stress_averaged_over_directions_N_per_m": 1.9, "outer_atoms_move_out_from_slab_middle_A": {"Y": -0.12}}, "structure": {"cell": {"a": 5.924, "b": 4.481, "c": 7.485, "beta": 111.75}, "sites": [["Y", "2e", 0.1803, 0.25, 0.4142], ["Y", "2e", 0.7176, 0.25, 0.927], ["Pd", "2e", 0.1597, 0.25, 0.7946], ["Ga", "2e", 0.6208, 0.25, 0.2979]], "relaxed_in": "r²SCAN", "starting_structure": "a calculated one from the Alexandria database", "slab": {"atoms": 16, "thickness_A": 13.9, "surface_cell": {"a": 4.48, "b": 5.92, "gamma": 90.0}}}, "ground_state": {"method": "r²SCAN", "program": "dft", "energy_above_hull_meV_per_atom": 45, "magnetic_order": "none"}, "notes_on_the_results": {"notes": ["Another cut of this face gives 1.33 J/m²."]}, "run_times": {"this_property": ["The learned potential PET-OMat, first guess at the structure, which DFT may not use (8 atoms): 8 s on 4 vCPUs (AMD EPYC).", "The learned potential PET-OMat, screening and relaxations of candidate slabs, 3 runs (at most 112 atoms): from 29 s (1 face) to 5.4 min (14 faces) on 16 vCPUs (AMD EPYC), summing to 6.7 min.", "r²SCAN relaxation in a fixed cell, 5 runs (cell with vacuum, 5 steps): from 19 s (16 atoms, 63 k-points) to 33 s (24 atoms, 45 k-points) on 16 vCPUs, summing to 2.0 min.", "r²SCAN single point, 8 runs: from 13 s (16 atoms, 130 k-points, cell with vacuum) to 68 s (24 atoms, 104 k-points, cell with vacuum) on 16 vCPUs, summing to 5.0 min.", "Together these used 3.7 vCPU-hours.", "These runs were for 5 cuts of its faces together."]}}